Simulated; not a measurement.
{"formula": "Sr6ZnAl2", "space_group": "Immm", "property": "orbital make-up of the electronic states", "method": {"name": "r²SCAN, with Löwdin's projections of the states", "program": "our DFT code", "known_error": "In our tests on 61 crystals, our DFT code and VASP agreed within 0.05 eV on a centre and 1 point on a share nine times in ten, but another choice of orbitals often changes a share by 10 to 60% of itself, and typically moves a centre by 0.1 eV, or by 0.3 for an early metal's d and 0.7 for a metal's p."}, "notes": ["Our DFT code projects the states on free atoms' orbitals, made orthogonal by Löwdin's method, and our own script averages over energy, so counts and shares are approximate.", "A shell's centre is the mean energy of the middle 80% of its filled states, over all its element's atoms, and its marks are the means around their 10% and 90% points. Its count includes its share of the bonds, so a formally empty shell has one too.", "In our tests against measurement (in arXiv:1505.05245 and arXiv:2007.11150), r²SCAN put the d states of Zn and Cd 1.6 to 3.2 eV too high.", "Energies are from the Fermi level, and states are counted down to −17 eV. A shell may have gaps between its marks, so its centre is a mean and needn't be a level. Weight in a distant band can pull a mark far out, and the centre too.", "Densities of states are of both spins, and are converged to about 5%, except beside narrow peaks and in dips. Those at the Fermi level are averaged over about 0.1 eV, so beside a steep edge they take in its tail.", "The rest of the states lies in shells that aren't named, such as most elements' outer s, or in no orbital, as between the atoms. Most metals' empty p shells aren't projected on, so their neighbours' counts and shares take in part of that weight.", "The empty d shell of Sr is projected on for the shares, and not for the counts.", "The d shell of Sr is wide enough to take in part of the neighbours' states, so its weight at the Fermi level can be too high.", "The remaining notes are on the crystal's structure and ground state.", "r²SCAN can give a metal moments that are too large, or that the real one lacks, and can choose the wrong order."], "values": {"filled_shells": {"Zn 3d": {"electrons_per_atom": 10.0, "centre_eV": -7.02, "lower_mark_eV": -7.1, "upper_mark_eV": -6.9}, "Al 3p": {"electrons_per_atom": 3.2, "centre_eV": -1.1, "lower_mark_eV": -3.1, "upper_mark_eV": -0.2}}, "states_at_the_fermi_level_per_eV_per_atom": 0.65, "mean_states_per_eV_per_atom_in_ranges_from_the_fermi_level": {"−1.5 to 0 eV": 0.74, "−0.3 to 0 eV": 0.97, "0 to 0.3 eV": 0.63, "0 to 1.5 eV": 0.85}, "shares_at_the_fermi_level_percent": {"Sr 4d": 57, "Al 3p": 26, "the rest": 17}, "states_at_the_fermi_level_per_eV_per_atom_of_its_element": {"Sr 4d": 0.56, "Zn 3d": 0.001, "Al 3p": 0.75}}, "structure": {"cell": {"a": 10.788, "b": 11.057, "c": 11.982}, "sites": [["Sr", "8l", 0, 0.3025, 0.3241], ["Sr", "8m", 0.1969, 0, 0.2436], ["Sr", "8n", 0.1789, 0.2682, 0], ["Zn", "2a", 0, 0, 0], ["Zn", "2c", 0.5, 0.5, 0], ["Al", "4e", 0.3704, 0, 0], ["Al", "4j", 0.5, 0, 0.3921]], "relaxed_in": "r²SCAN", "starting_structure": "a calculated one from the Alexandria database"}, "ground_state": {"method": "r²SCAN", "program": "our DFT code", "energy_above_hull_meV_per_atom": 81, "magnetic_order": "ferromagnetic"}, "notes_on_the_results": {"notes": ["Within 1.5 eV of the Fermi level the density of states, per eV and atom and averaged over about 0.1 eV, is highest (1.08) at +0.45 eV. Within 1.5 eV of the Fermi level it is lowest (0.43) at the lower end of that range."]}, "run_times": {"this_property": ["Our DFT code, r²SCAN single point with density of states, 6 runs (18 atoms, 9×9×9 k-mesh for the density of states, spin-polarised): from 5.5 min (5×5×5 k-mesh) to 23 min (7×7×7 k-mesh) on 16 vCPUs (Intel Xeon), summing to 66 min.", "Our DFT code, r²SCAN single point with density of states, 2 runs (18 atoms, 7×7×7 k-mesh, 9×9×9 k-mesh for the density of states, spin-polarised): 7.6 to 8.9 min each on 32 vCPUs (Intel Xeon).", "Our DFT code, r²SCAN single point with density of states, with its SCF unconverged, 2 runs (18 atoms, 7×7×7 k-mesh, 9×9×9 k-mesh for the density of states, spin-polarised): 9.4 to 9.5 min each on 16 vCPUs (Intel Xeon).", "Together these used 31 vCPU-hours.", "Of these, the runs added for the analysis of the shells (methods run: r²SCAN) used 15 vCPU-hours.", "Of these, the runs added for the analysis of the Fermi level (methods run: r²SCAN) used 16 vCPU-hours.", "A calculation may also rest on runs that weren't added for it."]}}